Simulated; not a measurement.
{"formula": "BaNiAl4", "space_group": "Cmcm", "property": "orbital make-up of the electronic states", "method": {"name": "r²SCAN, with Löwdin's projections of the states", "program": "our DFT code", "known_error": "In our tests on 61 crystals, our DFT code and VASP agreed within 0.05 eV on a centre and 1 point on a share nine times in ten, but another choice of orbitals often changes a share by 10 to 60% of itself, and typically moves a centre by 0.1 eV, or by 0.3 for an early metal's d and 0.7 for a metal's p."}, "notes": ["Our DFT code projects the states on free atoms' orbitals, made orthogonal by Löwdin's method, and our own script averages over energy, so counts and shares are approximate.", "A shell's centre is the mean energy of the middle 80% of its filled states, over all its element's atoms, and its marks are the means around their 10% and 90% points. Its count includes its share of the bonds, so a formally empty shell has one too.", "Energies are from the Fermi level, and states are counted down to −12 eV, or −17 for Ba 5p and Al 3p. A shell may have gaps between its marks, so its centre is a mean and needn't be a level. Weight in a distant band can pull a mark far out, and the centre too.", "Densities of states are of both spins, and are converged to about 5%, except beside narrow peaks and in dips. Those at the Fermi level are averaged over about 0.1 eV, so beside a steep edge they take in its tail.", "The rest of the states lies in shells that aren't named, such as most elements' outer s, or in no orbital, as between the atoms. Most metals' empty p shells aren't projected on, so their neighbours' counts and shares take in part of that weight.", "The empty d shell of Ba is projected on for the shares, and not for the counts.", "The d shell of Ba is wide enough to take in part of the neighbours' states, so its weight at the Fermi level can be too high.", "These states are calculated without spin–orbit coupling, which would split Ba 5p."], "structure": {"cell": {"a": 4.197, "b": 16.809, "c": 6.861}, "sites": [["Ba", "4c", 0, 0.3847, 0.25], ["Ni", "4c", 0, 0.7238, 0.25], ["Al", "4a", 0, 0, 0], ["Al", "4c", 0, 0.5847, 0.25], ["Al", "8f", 0, 0.1991, 0.0596]], "relaxed_in": "r²SCAN", "starting_structure": "a guess, made by putting other elements into a known structure and scaling its cell"}, "values": {"filled_shells": {"Ba 5p": {"electrons_per_atom": 5.9, "centre_eV": -12.92, "lower_mark_eV": -13.1, "upper_mark_eV": -10.2}, "Ni 3d": {"electrons_per_atom": 8.9, "centre_eV": -2.23, "lower_mark_eV": -3.3, "upper_mark_eV": -1.2}, "Al 3p": {"electrons_per_atom": 2.3, "centre_eV": -2.75, "lower_mark_eV": -7.6, "upper_mark_eV": -0.5}}, "states_at_the_fermi_level_per_eV_per_atom": 0.35, "mean_states_per_eV_per_atom_in_ranges_from_the_fermi_level": {"−1.5 to 0 eV": 0.62, "−0.3 to 0 eV": 0.4, "0 to 0.3 eV": 0.34, "0 to 1.5 eV": 0.34}, "shares_at_the_fermi_level_percent": {"Al 3p": 52, "Ba 5d": 22, "Ni 3d": 12, "the rest": 14}, "states_at_the_fermi_level_per_eV_per_atom_of_its_element": {"Ba 5d": 0.46, "Ni 3d": 0.26, "Al 3p": 0.28}}, "ground_state": {"method": "r²SCAN", "program": "our DFT code", "energy_above_hull_meV_per_atom": 177, "magnetic_order": "none"}, "notes_on_the_results": {"notes": ["Within 1.5 eV of the Fermi level the density of states, per eV and atom and averaged over about 0.1 eV, is highest (0.80) at the lower end of that range. Within 1.5 eV of the Fermi level it is lowest (0.29) at +0.70 eV.", "The remaining notes are on the crystal's structure and ground state.", "Another structure of this formula, one from Alexandria in space group Pmma, lies 154 meV per atom below the crystal."]}, "run_times": {"this_property": ["Our DFT code, r²SCAN single point with density of states, 2 runs (12 atoms, 405 k-points, 2,560-point k-mesh for the density of states): 28 to 34 s each on 16 vCPUs (AMD EPYC).", "Of these, the runs added for the analysis of the shells (methods run: r²SCAN) used 7.5 vCPU-minutes.", "Of these, the runs added for the analysis of the Fermi level (methods run: r²SCAN) used 9.1 vCPU-minutes.", "A calculation may also rest on runs that weren't added for it."]}}